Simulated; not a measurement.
{"formula": "TiNBr", "space_group": "Pmmn", "property": "lattice thermal conductivity", "of": {"temperature_K": 600}, "method": {"name": "the phonons' Boltzmann equation with three-phonon, four-phonon and isotope scattering, and wave-like tunnelling between branches, on forces from r²SCAN+rVV10", "program": "The DFT code, phono3py 4.13 and FourPhonon 1.3, with our own scripts for the force constants", "known_error": "In our test of r²SCAN+rVV10 near 300 K on 14 crystals of layers or chains, and none of molecules, it was typically a factor of 1.4 from the measured value, and mostly too high."}, "notes": ["The conductivity is a mean over directions, for the perfect lattice as it is at 0 K, whether or not that survives to this temperature.", "The force constants were fitted to the forces in 156 randomly displaced supercells, with Born charges found by perturbation theory with r²SCAN.", "Across weak bonds the value is the least sure: in three layered crystals, other random supercells moved it by 11 to 24%, and the ratio of the best direction to the worst by up to 37%.", "The strongest bonds set the cubic forces' share, which says little of a loosely held atom.", "The carriers' medians are weighted by the heat that each mode carries, and that of the free path needn't be the product of the other two. These medians follow whichever modes still carry the heat, so more scattering can raise them.", "The carriers' speed along a direction is only its part that way, and the figures that name no direction are of the mean.", "Branches are counted from the lowest at each wavevector.", "The phonons' mesh has 1,995 wavevectors, and a listed mode's share of the heat is that of all its equivalent wavevectors together. The modes nearest Γ also stand for the longer waves that the mesh misses, so their shares, and those of the lowest frequencies, depend on the mesh. The four-phonon rates are sampled at random, so the lifetime and share of a mode that is scattered mostly that way can be far off.", "Tunnelling between branches is in the conductivity, and is left out of the shares of the heat and of the medians.", "The grains' walls are taken to scatter every phonon. The values by axis within one grain have the bulk crystal's tunnelling.", "Wavevectors q are in the reciprocal axes of the conventional cell."], "caution": "Some of these results are doubtful; see the notes after them.", "values": {"conductivity_W_per_m_K": 4.7, "conductivity_by_axis_W_per_m_K": {"a": 7.8, "b": 5.7, "c": 0.65}, "isotopically_pure_conductivity_W_per_m_K": 4.7, "conductivity_in_100_nm_grains_W_per_m_K": 3.7, "conductivity_by_axis_within_one_100_nm_grain_W_per_m_K": {"a": 6.0, "b": 4.7, "c": 0.43}, "frequency_below_which_heat_is_carried_in_100_nm_grains_cm-1": {"50%": 118, "90%": 529}, "percent_of_heat_by_the_lowest_three_branches_in_100_nm_grains": 42, "lattice_thermal_diffusivity_mm2_per_s": 2.2, "isochoric_heat_capacity_MJ_per_m3_K": 2.13, "heat_carriers": {"median_free_path_nm": 8.9, "median_speed_km_per_s": 3.3, "median_lifetime_ps": 3.2, "percent_of_heat_capacity_that_carries_half_the_heat": 3.2}, "heat_carriers_along_the_best_direction": {"median_speed_km_per_s": 3.2, "median_lifetime_ps": 2.9, "percent_of_heat_capacity_that_carries_half_the_heat": 1.4}, "heat_carriers_along_the_worst_direction": {"median_speed_km_per_s": 1.7, "median_lifetime_ps": 27, "percent_of_heat_capacity_that_carries_half_the_heat": 0.06}, "frequency_below_which_heat_is_carried_cm-1": {"50%": 83, "90%": 504}, "percent_of_heat_by_frequency_cm-1": {"0 to 100": 55, "100 to 200": 22, "200 to 300": 5, "300 to 400": 4, "400 to 500": 5, "500 to 600": 6, "over 600": 5}, "percent_of_heat_by_branch": {"1": 14, "2": 16, "3": 23, "4": 11, "5": 4, "6": 3, "7 to 18": 29}, "modes_that_carry_the_most_heat": [{"branch": 3, "at": "q = (1/19, 0, 1/7)", "equivalent_wavevectors": 4, "frequency_cm-1": 37, "speed_km_per_s": 6.5, "lifetime_ps": 30, "percent_of_heat": 3.5}, {"branch": 3, "at": "q = (1/19, 0, 0)", "equivalent_wavevectors": 2, "frequency_cm-1": 36, "speed_km_per_s": 6.7, "lifetime_ps": 51, "percent_of_heat": 3.5}, {"branch": 2, "at": "q = (1/19, 0, 0)", "equivalent_wavevectors": 2, "frequency_cm-1": 23, "speed_km_per_s": 4.0, "lifetime_ps": 83, "percent_of_heat": 1.9}, {"branch": 2, "at": "q = (0, 1/15, 0)", "equivalent_wavevectors": 2, "frequency_cm-1": 25, "speed_km_per_s": 4.1, "lifetime_ps": 67, "percent_of_heat": 1.9}, {"branch": 2, "at": "q = (0, 1/15, 1/7)", "equivalent_wavevectors": 4, "frequency_cm-1": 27, "speed_km_per_s": 3.8, "lifetime_ps": 42, "percent_of_heat": 1.8}, {"branch": 2, "at": "q = (1/19, 0, 1/7)", "equivalent_wavevectors": 4, "frequency_cm-1": 25, "speed_km_per_s": 3.7, "lifetime_ps": 43, "percent_of_heat": 1.6}, {"branch": 3, "at": "q = (1/19, 0, 2/7)", "equivalent_wavevectors": 4, "frequency_cm-1": 41, "speed_km_per_s": 5.9, "lifetime_ps": 19, "percent_of_heat": 1.4}, {"branch": 3, "at": "q = (1/19, 1/15, 0)", "equivalent_wavevectors": 4, "frequency_cm-1": 49, "speed_km_per_s": 4.8, "lifetime_ps": 22, "percent_of_heat": 1.4}], "heat_capacity_weighted_anharmonic_linewidth_percent_of_frequency": 4.7, "cubic_forces_at_classical_thermal_displacements_percent_of_harmonic": 20, "four_phonon_percent_of_heat_carrying_phonons_scattering": 17, "tunnelling_percent_of_conductivity": 5}, "structure": {"origin_choice": 2, "cell": {"a": 3.354, "b": 3.913, "c": 8.333}, "sites": [["Ti", "2a", 0.25, 0.25, 0.0903], ["N", "2b", 0.25, 0.75, 0.041], ["Br", "2b", 0.25, 0.75, 0.6718]], "relaxed_in": "r²SCAN+rVV10", "starting_structure": "a measured one from the Crystallography Open Database"}, "ground_state": {"method": "r²SCAN+rVV10", "program": "dft", "energy_above_hull_meV_per_atom": 0, "magnetic_order": "none"}, "notes_on_the_results": {"notes": ["The conductivity would be 34% higher without four-phonon scattering, and 4% lower in the relaxation-time approximation.", "Our own correction for the longest sound waves, which phono3py's mesh samples poorly, gives 8% of the conductivity.", "Tunnelling isn't calculated again for the mean values without four-phonon scattering, with one isotope of each element and in grains, but is held at 0.24 W/(m K).", "By the fitted force constants, the lowest optical mode at Γ is 69 cm⁻¹, moving the atoms mostly along b, with 100% of its kinetic energy on Br; and the lowest mode of the waves that double the cell, at q = (0, 0, 1/2), is 25 cm⁻¹, moving the atoms mostly along b, with 49% of its kinetic energy on Br, 39% on Ti and 11% on N. Under 40 cm⁻¹ the fit can be off by tens of cm⁻¹, and can hide a weak instability.", "At 600 K its phonons are strongly damped. Heat then also shifts their frequencies, which is left out, and can change the value by a third or more.", "A separate calculation of its harmonic spectrum, by frozen waves, found no imaginary mode at its own wavevectors.", "The remaining notes are on the crystal's structure and ground state.", "At its size, the gap in r²SCAN+rVV10 is typically 20 to 40% too narrow, by our tests, and can be under half the real one."]}, "run_times": {"this_property": ["Drawing of randomly displaced supercells: 1 s on 4 vCPUs (Intel Xeon).", "r²SCAN+rVV10 single point, 152 runs: from 5 s (18 atoms, 20 k-points) to 80 s (30 atoms, 20 k-points) on 4 vCPUs, summing to 44 min.", "r²SCAN+rVV10 single point, 8 runs: from 4 s (24 atoms, 20 k-points) to 10 s (30 atoms, 12 k-points) on 16 vCPUs, summing to 56 s.", "r²SCAN DFPT permittivity and Born charges with their ground state (6 atoms, 210 k-points, 1,666-point k-mesh for the density and further k-points of its own for the field's response): 2.7 min on 4 vCPUs (Intel Xeon 6975P-C).", "phono3py and FourPhonon, phonon Boltzmann transport with three-phonon scattering and randomly sampled four-phonon processes, after a fit of force constants to given forces (6 atoms, 1,995 three-phonon q-points): 3.8 min on 16 vCPUs (Intel Xeon).", "Together these used 4.4 vCPU-hours."]}}